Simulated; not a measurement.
{"formula": "SrMn(SO4)2", "space_group": "R-3", "property": "lattice thermal conductivity", "of": {"temperature_K": 300}, "method": {"name": "the phonons' Boltzmann equation with three-phonon, four-phonon and isotope scattering but none by spins, and wave-like tunnelling between branches, on forces from r²SCAN+U", "program": "The DFT code, phono3py 4.13 and FourPhonon 1.3, with our own scripts for the force constants", "known_error": "In our test of r²SCAN near 300 K on 7 crystals with such strongly damped phonons, it was typically a factor of 1.4 from the measured value, and mostly too low. None of those was a metal or a magnet, or held hydrogen."}, "notes": ["The crystal is taken as perfectly ordered, and any mixing of its elements on one kind of site, as in a solid solution, would usually lower the conductivity, and greatly if their masses differ widely.", "The conductivity is a mean over directions, for the perfect lattice as it is at 0 K, whether or not that survives to this temperature.", "The force constants were fitted to the forces in 118 randomly displaced supercells, with Born charges found by perturbation theory with PBEsol+U, on the crystal as relaxed in that, with a U of 3.9 eV on Mn.", "The forces are those of the ferromagnetic state that was calculated, at 0 K. Heat that the spins carry is left out, and so is their scattering of phonons. That scattering would lower the lattice's part, above all where the spins are disordered. In our test at 300 K, MnF₂, MnO and MnTe, and NiO and Fe₂O₃ with a U, came out at 0.7 to 1.4 times their measured conductivities, but Cr₂O₃ at 3.4 times.", "The strongest bonds set the cubic forces' share, which says little of a loosely held atom.", "The carriers' medians are weighted by the heat that each mode carries, and that of the free path needn't be the product of the other two. These medians follow whichever modes still carry the heat, so more scattering can raise them.", "Branches are counted from the lowest at each wavevector.", "The phonons' mesh has 729 wavevectors, and a listed mode's share of the heat is that of all its equivalent wavevectors together. The modes nearest Γ also stand for the longer waves that the mesh misses, so their shares, and those of the lowest frequencies, depend on the mesh. The four-phonon rates are sampled at random, so the lifetime and share of a mode that is scattered mostly that way can be far off.", "Tunnelling between branches is in the conductivity, and is left out of the shares of the heat and of the medians.", "An element's sites are numbered in the order in which the structure lists them.", "The heat capacity and the diffusivity too are the vibrations' alone.", "Wavevectors q are in the reciprocal axes of the conventional cell.", "The remaining notes are on the crystal's structure and ground state.", "In our tests on oxides of divalent Mn or Ni, the gap in r²SCAN with a U was mostly too narrow, by up to 1.8 eV.", "r²SCAN+U can choose the wrong magnetic order, or give one to a crystal that really has none."], "caution": "Some of these results are doubtful; see the notes after them.", "structure": {"cell": {"a": 4.851, "c": 21.482}, "sites": [["Sr", "3a", 0, 0, 0], ["Mn", "3b", 0, 0, 0.5], ["S", "6c", 0, 0, 0.2498], ["O", "6c", 0, 0, 0.3188], ["O", "18f", 0.0045, 0.2923, 0.7716]], "relaxed_in": "r²SCAN+U (U = 1.7 eV on Mn)", "starting_structure": "a calculated one from the Alexandria database"}, "values": {"conductivity_W_per_m_K": 1.7, "conductivity_by_axis_W_per_m_K": {"a": 1.8, "b": 1.8, "c": 1.5}, "isotopically_pure_conductivity_W_per_m_K": 1.7, "conductivity_in_100_nm_grains_W_per_m_K": 1.5, "conductivity_by_axis_within_one_100_nm_grain_W_per_m_K": {"a": 1.6, "b": 1.6, "c": 1.4}, "frequency_below_which_heat_is_carried_in_100_nm_grains_cm-1": {"50%": 70, "90%": 185}, "percent_of_heat_by_the_lowest_three_branches_in_100_nm_grains": 63, "lattice_thermal_diffusivity_mm2_per_s": 0.74, "isochoric_heat_capacity_MJ_per_m3_K": 2.27, "heat_carriers": {"median_free_path_nm": 5.9, "median_speed_km_per_s": 2.5, "median_lifetime_ps": 2.1, "percent_of_heat_capacity_that_carries_half_the_heat": 1.4}, "frequency_below_which_heat_is_carried_cm-1": {"50%": 62, "90%": 175}, "percent_of_heat_by_frequency_cm-1": {"0 to 25": 5, "25 to 50": 29, "50 to 75": 24, "75 to 100": 10, "100 to 125": 9, "125 to 150": 7, "150 to 175": 5, "175 to 200": 3, "200 to 225": 1, "225 to 250": 2, "over 250": 4}, "percent_of_heat_by_branch": {"1": 22, "2": 22, "3": 22, "4": 3, "5": 5, "6": 4, "7 to 36": 21}, "modes_that_carry_the_most_heat": [{"branch": 3, "at": "q = (1/9, 0, 0)", "equivalent_wavevectors": 6, "frequency_cm-1": 48, "speed_km_per_s": 5.3, "lifetime_ps": 5.0, "percent_of_heat": 5.3}, {"branch": 3, "at": "q = (0, 1/9, 1/3)", "equivalent_wavevectors": 6, "frequency_cm-1": 53, "speed_km_per_s": 4.9, "lifetime_ps": 5.0, "percent_of_heat": 3.6}, {"branch": 1, "at": "q = (1/9, 0, 0)", "equivalent_wavevectors": 6, "frequency_cm-1": 26, "speed_km_per_s": 3.1, "lifetime_ps": 9.5, "percent_of_heat": 3.3}, {"branch": 2, "at": "q = (1/9, 0, 0)", "equivalent_wavevectors": 6, "frequency_cm-1": 28, "speed_km_per_s": 3.3, "lifetime_ps": 8.2, "percent_of_heat": 3.3}, {"branch": 3, "at": "q = (0, 0, 1/3)", "equivalent_wavevectors": 2, "frequency_cm-1": 24, "speed_km_per_s": 4.6, "lifetime_ps": 19, "percent_of_heat": 2.7}, {"branch": 2, "at": "q = (1/9, 0, 1/3)", "equivalent_wavevectors": 6, "frequency_cm-1": 27, "speed_km_per_s": 2.6, "lifetime_ps": 12, "percent_of_heat": 2.5}, {"branch": 3, "at": "q = (1/9, 0, 1/3)", "equivalent_wavevectors": 6, "frequency_cm-1": 58, "speed_km_per_s": 5.3, "lifetime_ps": 2.9, "percent_of_heat": 2.5}, {"branch": 1, "at": "q = (1/9, 0, 1/3)", "equivalent_wavevectors": 6, "frequency_cm-1": 26, "speed_km_per_s": 2.4, "lifetime_ps": 11, "percent_of_heat": 1.9}], "heat_capacity_weighted_anharmonic_linewidth_percent_of_frequency": 4.3, "cubic_forces_at_classical_thermal_displacements_percent_of_harmonic": 13, "four_phonon_percent_of_heat_carrying_phonons_scattering": 17, "tunnelling_percent_of_conductivity": 22}, "ground_state": {"method": "r²SCAN+U", "program": "dft", "energy_above_hull_meV_per_atom": 23, "magnetic_order": "ferromagnetic", "kind_of_order_is_decided_in_this_method": false}, "notes_on_the_results": {"notes": ["The conductivity would be 20% higher without four-phonon scattering, and 1% higher in the relaxation-time approximation.", "Our own correction for the longest sound waves, which phono3py's mesh samples poorly, gives 10% of the conductivity.", "The grains' walls are taken to scatter every phonon. The conductivity in grains includes 0.37 W/(m K) of tunnelling, which was calculated again with the walls' scattering added to the modes' widths. The values by axis within one grain include tunnelling.", "Tunnelling isn't calculated again for the mean values without four-phonon scattering and with one isotope of each element, but is held at 0.37 W/(m K).", "By the fitted force constants, the lowest optical mode at Γ is 95 cm⁻¹, with 44% of its kinetic energy on O (30% on O2 and 14% on O1), 37% on Sr and 17% on Mn; and the lowest mode of the waves that double the cell, at q = (0, 1/2, 1), is 66 cm⁻¹, with 44% of its kinetic energy on Sr, 26% on O (15% on O2 and 10% on O1), 19% on Mn and 12% on S. A mode can be low because its atoms are heavy, so these shares needn't show which atom is held most loosely.", "At 300 K its phonons are strongly damped. Heat then also shifts their frequencies, which is left out, and can change the value by a third or more.", "A separate calculation of its harmonic spectrum, by frozen waves, found no imaginary mode at its own wavevectors.", "The remaining notes are on the crystal's structure and ground state.", "The magnetic order is undecided, since the lowest states are too close to rank with confidence.", "The gap depends on the order: in r²SCAN+U and on the same k-points, another state, with opposed spins and no net moment, has a gap that is 0.19 eV wider."]}, "run_times": {"this_property": ["Drawing of randomly displaced supercells: 2 s on 4 vCPUs (AMD EPYC).", "r²SCAN+U single point, 108 runs (spin-polarised): from 7 s (36 atoms, 12 k-points) to 33 s (48 atoms, 2×2×2 k-mesh) on 16 vCPUs, summing to 25 min.", "r²SCAN+U single point, 14 runs (36 atoms, spin-polarised): from 15 s (6 k-points) to 29 s (2×2×2 k-mesh) on 4 vCPUs (AMD EPYC), summing to 5.5 min.", "PBEsol+U single point, 2 runs (12 atoms, spin-polarised): 8 s (81 k-points) and 17 s (256 k-points) on 4 vCPUs (AMD EPYC).", "PBEsol+U relaxation (12 atoms, 81 k-points, spin-polarised, 6 steps): 18 s on 4 vCPUs (AMD EPYC).", "PBEsol+U single point with band energies (12 atoms, 256 k-points, bands at 68 k-points, spin-polarised): 10 s on 16 vCPUs (AMD EPYC).", "PBEsol+U single point with band energies (12 atoms, 256 k-points, bands at 22 k-points, spin-polarised): 21 s on 4 vCPUs (AMD EPYC).", "PBEsol+U DFPT permittivity and Born charges with their ground state (12 atoms, 81 k-points, further k-points of its own for the field's response, spin-polarised): 19 s on 16 vCPUs (AMD EPYC).", "phono3py and FourPhonon, phonon Boltzmann transport with three-phonon scattering and randomly sampled four-phonon processes, after a fit of force constants to given forces (12 atoms, 729 three-phonon q-points): 3.5 min on 16 vCPUs (Intel Xeon).", "Together these used 8.1 vCPU-hours."]}}